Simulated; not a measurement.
{"formula": "Ca2MgZn3Ge4", "space_group": "P-4m2", "property": "Bader charges", "method": {"name": "r²SCAN, with Bader's analysis of the density", "program": "our DFT code", "known_error": "In our tests on over 100 crystals, our DFT code's and VASP's mean charges of an element differed by 0.01 e in the median, and by about 0.3 e at most, in perchlorates, where our DFT code's match a calculation with all the electrons."}, "notes": ["Sites are numbered by element in the order of the structure's list, and are given only where an element's atoms differ by 0.05 e or more.", "A Bader charge is not an oxidation state: in a salt it's usually smaller, and in an alloy it also counts how the atoms share the space.", "Our own script averages the atoms' charges, and gives any maximum of the density on a bond between two like atoms of a non-metal or metalloid to those atoms.", "Electrons between the atoms, as in an electride, count as an atom's unless the density has a maximum there."], "values": {"mean_charges_e": {"Ca": 1.42, "Mg": 1.56, "Zn": -0.01, "Ge": -1.09}, "charges_of_unlike_sites_e": {"Ge1": -0.56, "Ge2": -0.55, "Ge3": -1.63}, "mean_basin_volumes_Å3": {"Ca": 14.8, "Mg": 6.4, "Zn": 17.4, "Ge": 27.5}}, "structure": {"cell": {"a": 4.282, "c": 10.803}, "sites": [["Ca", "2g", 0, 0.5, 0.2581], ["Mg", "1a", 0, 0, 0], ["Zn", "1b", 0.5, 0.5, 0], ["Zn", "2g", 0, 0.5, 0.6331], ["Ge", "1c", 0.5, 0.5, 0.5], ["Ge", "1d", 0, 0, 0.5], ["Ge", "2g", 0, 0.5, 0.8566]], "relaxed_in": "r²SCAN", "starting_structure": "a calculated one from the Alexandria database"}, "ground_state": {"method": "r²SCAN", "program": "our DFT code", "energy_above_hull_meV_per_atom": 28, "magnetic_order": "none"}, "run_times": {"this_property": ["Our DFT code, r²SCAN single point with Bader charges (10 atoms, 432 k-points): 27 s on 4 vCPUs (AMD EPYC)."]}}